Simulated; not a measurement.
{"formula": "Zr3Ni7P4", "space_group": "C2/m", "property": "relaxed structure and formation energy", "method": {"name": "r²SCAN", "program": "dft", "known_error": "On compounds other than oxides and halides in our tests, it missed measured formation enthalpies by 0.06 eV per atom and volumes by 1.6% on average. Its competing phases and elements may have used any of our builds. Put on one zero, their energies agreed within 0.13 meV per atom in nine of ten, but about one magnetic run in fifty ended in another state."}, "notes": ["A learned potential took the relaxation's first steps, and DFT finished it. No distortion of lower symmetry was looked for, except any that an order of spins or orbitals brings, so the crystal may be unstable against one.", "The hull is built from a list of measured and predicted phases of these elements, in the same method. Most of those were relaxed by a learned potential and then loosely by DFT, which in a few left the potential's cell as it was.", "In our tests the cohesive energies of 22 transition metals missed by 0.4 eV per atom on average, and a compound carries its elements' errors in proportion.", "The states at the Fermi level are averaged over about 0.1 eV.", "A label such as Zr1 counts that element's sites, in the structure's order.", "The formation energy is relative to ω-Zr (lower in r²SCAN than its usual form), ferromagnetic fcc Ni and black P (measured enthalpies usually start from red P or else from white P, which lies higher).", "Our list of phases has no other structure of this formula, so none was compared."], "values": {"formation_energy_eV_per_atom": -0.968, "energy_above_hull_meV_per_atom": 0, "cohesive_energy_eV_per_atom": 5.48, "band_gap_eV": 0.0, "states_at_fermi_level_per_eV_per_atom": 0.47, "unenhanced_sommerfeld_coefficient_mJ_per_K2_per_mol_of_atoms": 1.11, "density_g_per_cm3": 7.5, "volume_Å3_per_atom": 12.79, "magnetic_order": "none", "dimensions_of_bonding": 3, "is_polar": false, "nearest_neighbours_Å": {"Ni–P": 2.25, "Zr–P": 2.7}, "neighbours": {"Zr1": "6 P (2 at 2.70 and 4 at 2.75 Å), 10 Ni (2 at 2.98, 4 at 3.03 and 4 at 3.13 Å) and 4 Zr (2 at 3.65 and 2 at 3.67 Å) [ZrP₆ octahedron, angles 84 to 96°]", "Zr2": "4 P (2 at 2.70 and 2 at 2.72 Å), 10 Ni at 2.73 to 2.89 Å and 3 Zr (1 at 3.65 and 2 at 3.67 Å) [2 more P at 3.40 to 3.50 Å]", "Ni1": "2 P at 2.27 Å (180° apart), 6 Ni (4 at 2.63 and 2 at 2.75 Å) and 4 Zr at 2.75 Å", "Ni2": "3 P (2 at 2.28 and 1 at 2.35 Å), 5 Ni (2 at 2.56, 2 at 2.64 and 1 at 2.75 Å) and 4 Zr (2 at 2.75, 1 at 2.76 and 1 at 2.98 Å) [1 more P at 3.14 Å]", "Ni3": "4 P (2 at 2.29, 1 at 2.31 and 1 at 2.32 Å), 3 Ni (1 at 2.49 and 2 at 2.69 Å) and 5 Zr (2 at 2.81, 1 at 2.89 and 2 at 3.13 Å) [NiP₄ tetrahedron, angles 106 to 113°]", "Ni4": "3 P (1 at 2.25 and 2 at 2.28 Å), 5 Ni (1 at 2.49, 2 at 2.56 and 2 at 2.63 Å) and 4 Zr (1 at 2.73, 1 at 2.83 and 2 at 3.03 Å)", "P1": "6 Ni at 2.27 to 2.32 Å and 3 Zr (1 at 2.70 and 2 at 2.72 Å)", "P2": "5 Ni at 2.25 to 2.35 Å and 4 Zr (2 at 2.70 and 2 at 2.75 Å)"}, "lowest_mixture_of_other_formulas": [{"formula": "ZrNi4P2", "space_group": "P4_2/mnm", "share_of_atoms": 0.591, "formation_energy_eV_per_atom": -0.846, "structure_is_from": "the Materials Project"}, {"formula": "ZrNiP", "space_group": "P6_3/mmc", "share_of_atoms": 0.351, "formation_energy_eV_per_atom": -1.253, "structure_is_from": "our own calculations"}, {"formula": "Zr2Ni7", "space_group": "C2/m", "share_of_atoms": 0.058, "formation_energy_eV_per_atom": -0.402, "structure_is_from": "the Materials Project"}], "energy_above_that_mixture_meV_per_atom": -5}, "structure": {"cell": {"a": 14, "b": 3.668, "c": 8.574, "beta": 125.61}, "sites": [["Zr", "2a", 0, 0, 0], ["Zr", "4i", 0.3201, 0, 0.3232], ["Ni", "2c", 0, 0, 0.5], ["Ni", "4i", 0.1664, 0, 0.4258], ["Ni", "4i", 0.3116, 0, 0.9786], ["Ni", "4i", 0.49, 0, 0.7094], ["P", "4i", 0.1095, 0, 0.8253], ["P", "4i", 0.3401, 0, 0.7384]], "relaxed_in": "r²SCAN", "before_relaxation": {"source": "a guess, made by putting other elements into another crystal's structure, and relaxing or resizing it with learned potentials", "space_group": "C2/m", "cell": {"a": 13.975, "b": 3.678, "c": 8.552, "beta": 125.52}, "sites": [["Zr", "2a", 0, 0, 0], ["Zr", "4i", 0.3181, 0, 0.3198], ["Ni", "2c", 0, 0, 0.5], ["Ni", "4i", 0.165, 0, 0.4271], ["Ni", "4i", 0.3126, 0, 0.9788], ["Ni", "4i", 0.4899, 0, 0.706], ["P", "4i", 0.1098, 0, 0.8262], ["P", "4i", 0.3413, 0, 0.7384]]}}, "notes_on_the_results": {"notes": ["Through its 6 P, Zr1 shares edges with 4 Zr and 10 Ni, and corners with 8 Zr (Zr–P–Zr 138 to 143°) and 12 Ni. Through its 4 P, Zr2 shares edges with 3 Zr and 5 Ni, and corners with 4 Zr (Zr–P–Zr 138 to 143°) and 12 Ni. Through its 2 to 4 P, each Ni shares edges with 0 to 5 Zr and 0 to 3 Ni, and corners with 3 to 8 Zr and 8 to 13 Ni (Ni–P–Ni 69 to 152°).", "The relaxed crystal is itself among the listed phases, one built by analogy with a form of Hf₃Ni₇P₄.", "No lower state came from starting with parallel or opposed spins."]}, "run_times": {"relaxation_and_ground_state": ["The learned potential PET-OMat, first guess at the structure, which DFT may not use (14 atoms): 11 s on 4 vCPUs (Intel Xeon).", "r²SCAN single point, 2 runs (14 atoms): 10 s (200 k-points, light settings) and 27 s (48 k-points, spin-polarised) on 4 vCPUs.", "r²SCAN single point, 9 runs: from 7 s to 30 s (both of those: 14 atoms, 200 k-points, spin-polarised, light settings) on 16 vCPUs, summing to 2.2 min.", "r²SCAN relaxation (14 atoms, 240 k-points, 5 steps): 18 s on 16 vCPUs (Intel Xeon).", "r²SCAN single point with band energies (14 atoms, 288 k-points, bands at 333 k-points): 24 s on 16 vCPUs (Intel Xeon).", "Together these used 50 vCPU-minutes."]}}